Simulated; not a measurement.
{"formula": "Y3CSb", "space_group": "Cmmm", "property": "electric field gradients and quadrupole couplings", "method": {"name": "r²SCAN", "program": "dft", "known_error": "In our tests on 74 crystals, 83 quadrupole couplings of various elements lay typically 10% from the measured ones, and within 25% four times in five, though small ones can be far off."}, "notes": ["The gradients are for atoms at rest. Vzz is the tensor's principal value of largest size. A coupling is the size of eQVzz/h, for the isotope's tabulated quadrupole moment Q (Stone, IAEA, INDC(NDS)-0833, 2021). A site's number counts its element's sites in the structure's order.", "Spin–orbit coupling is left out, which can move the gradients at and beside Sb. In our tests it moved some heavy elements' by next to nothing, and Bi's in Bi₂Se₃ by over half."], "caution": "Some of these results are doubtful; see the notes after them.", "structure": {"cell": {"a": 6.758, "b": 14.503, "c": 4.829}, "sites": [["Y", "4e", 0.25, 0.25, 0], ["Y", "4g", 0.2415, 0, 0], ["Y", "4j", 0, 0.1306, 0.5], ["C", "4i", 0, 0.1269, 0], ["Sb", "4j", 0, 0.3607, 0.5]], "relaxed_in": "r²SCAN", "starting_structure": "a calculated one from the Open Quantum Materials Database"}, "values": {"sites": {"Y1": {"Vzz_1e21_V_per_m2": -24.4, "asymmetry": 0.03}, "Y2": {"Vzz_1e21_V_per_m2": -7.24, "asymmetry": 0.86}, "Y3": {"Vzz_1e21_V_per_m2": -24.3, "asymmetry": 0.48}, "C": {"Vzz_1e21_V_per_m2": -0.48, "asymmetry": 0.04}, "Sb": {"Vzz_1e21_V_per_m2": 3.27, "asymmetry": 0.01, "Vzz_axis": "along c", "isotope": "121Sb", "quadrupole_coupling_size_MHz": 43.0, "highest_NQR_line_MHz": 12.9}}}, "ground_state": {"method": "r²SCAN", "program": "dft", "energy_above_hull_meV_per_atom": 43, "magnetic_order": "none"}, "notes_on_the_results": {"notes": ["By Löwdin's projections, Sb's p orbital along the axis of Vzz holds 1.30 electrons, and the two across it 1.30 each on average. These counts move charge from anions to cations, so they compare only between sites with like neighbours, and to about 0.03 electron. In our tests an imbalance of under 0.2 electron followed the gradient poorly.", "At Y1, Y2, Y3 and C, a coarser mesh of k-points may change the gradient by up to a quarter, or by 0.04 × 10²¹ V/m² where it is small.", "Where the asymmetry is near 1, Vzz's sign and axis say little.", "The remaining notes are on the crystal's structure and ground state.", "The crystal lies 43 meV per atom above another structure of this formula, one from OQMD in space group Cmcm."]}, "run_times": {"this_property": ["r²SCAN single point with electric field gradients, 2 runs (10 atoms): 12 s (880 k-points) and 20 s (1,800 k-points) on 16 vCPUs (AMD EPYC).", "r²SCAN single point (10 atoms, 384 k-points): 66 s on 4 vCPUs (Intel Xeon).", "Together these used 13 vCPU-minutes."]}}